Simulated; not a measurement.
{"formula": "Y3Zr3NbN8", "space_group": "R-3m", "property": "band gap", "method": {"name": "HSE06, without phonons or spin–orbit coupling", "program": "dft", "known_error": "In our tests HSE06 closed several narrow gaps, of up to 0.3 eV, and an optical one of 0.75 eV. A zero can also be false where the real crystal has a lower symmetry."}, "notes": ["The calculation keeps the crystal's symmetry, so it could miss a gap that needs orbitals or charges to order, or atoms to pair."], "values": {"band_gap_eV": 0.0}, "structure": {"cell": {"a": 6.517, "c": 16.539}, "sites": [["Y", "9d", 0.5, 0, 0.5], ["Zr", "9e", 0.5, 0, 0], ["Nb", "3a", 0, 0, 0], ["N", "6c", 0, 0, 0.2558], ["N", "18h", 0.1577, 0.8423, 0.0715]], "relaxed_in": "r²SCAN", "starting_structure": "a calculated one from the Alexandria database"}, "ground_state": {"method": "r²SCAN", "program": "dft", "energy_above_hull_meV_per_atom": 54, "band_gap_eV": 0.0, "magnetic_order": "none"}, "run_times": {"this_property": ["HSE06 single point with band energies (15 atoms, 4×4×4 k-mesh, bands at 6 k-points): 23 s on 16 vCPUs (AMD EPYC).", "HSE06 single point (15 atoms, 4×4×4 k-mesh): 13 s on 16 vCPUs (AMD EPYC).", "Together these used 9.6 vCPU-minutes."]}}